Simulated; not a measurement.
{"material": "P6₃/mmc ZrNi₃(10-10) on Pm-3m VTc(110)", "family": "joints between two conductors", "design": {"substrate": "VTc", "film": "ZrNi3", "fit": 1}, "method": "One abrupt interface between two stoichiometric slabs in vacuum, at 0 K, with the film strained to the substrate. Each crystal was relaxed beforehand in r²SCAN+rVV10 in VASP. The learned potential PET-MAD ranked its faces and endings, and with D3 chose the arrangement, and but for a ferromagnet set the film's thinning and inner displacements and each slab's far face, which DFT holds as they are. r²SCAN+rVV10 in our DFT code (PAW, 480 eV, dipole correction) relaxed up to 6 Å on each side of the interface, and the same atoms of each slab alone, for up to three pairs of endings. The values are those of the pair with the highest work of separation less what its two cuts cost in the potential.", "check_against_measurements": {"summary": "The works were compared with published values for 30 pairs. The 6 pairs of solid elements, whose values rest on estimated surface energies, were 0.27 J/m² off (root mean square), but the 24 of a metal on a carbide, nitride or boride, mostly measured as liquid drops and then raised by 28% (the median by which the solid metals' calculated surface energies exceed their liquids' measured surface tensions), were 1.3 J/m² too high on average, and their differences hardly beat predicting none (1.15 against 1.26 J/m²). The work functions of 41 faces, nearly all of elements, were 0.31 eV off, and 0.11 eV too low on average. Works between other compounds, and the distance, are unchecked. About a fifth of the library was added after this comparison: most of its magnets, ordered alloys and semimetals, every crystal of over 24 atoms, and those with Pr, Nd or a noble gas.", "properties": {"work of separation": {"bar": "missed, with an error in a change of 1.18 J/m², against a bar of 0.45 and 1.44 for predicting no change", "least_change_taken_as_resolved": "1.45 J/m²"}, "contact potential": {"bar": "missed, with an error in a change of 0.41 eV, against a bar of 0.30 and 0.82 for predicting no change", "least_change_taken_as_resolved": "0.45 eV"}}}, "known_limit": "Where a line on other endings gives only their values, their warnings weren't printed. Such an ending may have a field, charge in its bands, next to no gap or rearranged atoms, as about half of those in a test of junctions did.", "warnings": ["Nothing tests whether the two crystals would react, or whether this interface could be grown. Other faces, endings or oxygen contents can give very different values."], "substrate": {"formula": "VTc", "space_group": "Pm-3m", "lattice_lengths_A": [3.003, 3.003, 3.003], "face": "(110)", "cells_in_the_ending": 1, "outer_planes_before_relaxing": "VTc, VTc at 2.1 Å", "bare_work_function_eV": 4.81}, "film": {"formula": "ZrNi3", "space_group": "P6_3/mmc", "lattice_lengths_A": [5.248, 5.248, 4.263], "face": "(10-10)", "cells_in_the_ending": 1, "outer_planes_before_relaxing": "Ni₂, ZrNi at 0.8 Å, ZrNi at 2.4 Å", "bare_work_function_eV": 4.98}, "fit": "3 cells of ZrNi₃(10-10) on 5 of VTc(110), with [0001] along [1-10], in 63.8 Å² and 132 atoms; the film is strained by −0.4% and −4.6% in the plane and +2.2% along its normal", "values": {"work_of_separation_J_per_m2": 4.89, "shortest_distance_across_A": 2.24, "contact_potential_eV": 0.17}, "standard_errors": {}, "definitions": {"work_of_separation_J_per_m2": "The energy to part the interface into two relaxed slabs, with the film still strained.", "shortest_distance_across_A": "The shortest distance between an atom of the substrate and one of the film.", "contact_potential_eV": "The film's work function less the substrate's, on the bare faces that join."}, "search": ["the learned potential PET-MAD, with D3's dispersion, relaxed 32 placings of 2 pairs of endings, and has a work of separation of 5.16 J/m² for this one", "VTc ends, before relaxing and in one cell of its face, in VTc, VTc at 2.1 Å", "ZrNi₃ ends, before relaxing and in one cell of its face, in Ni₂, ZrNi at 0.8 Å, ZrNi at 2.4 Å"], "other_endings": ["in the same DFT with ZrNi₃ ending in ZrNi, Ni₂ at 0.8 Å, Ni₂ at 2.2 Å, ZrNi at 3.0 Å, which ranks 0.78 J/m² behind: contact potential −0.92 eV and work of separation 3.99 J/m²"], "bonding": "shortest distance across 2.24 Å (Ni–V, the film's atom first); contacts within 1.17 times their covalent radii and 0.7 Å of both atoms' shortest: Ni–V 17.2 per nm² at 2.24–2.99 Å, Ni–Tc 18.8 per nm² at 2.58–3.00 Å, Zr–Tc 6.3 per nm² at 2.92–3.27 Å", "structure": {"cell_A": [[0.0, 4.247, 0.0], [-15.016, 0.0, 0.0], [0.0, 0.0, 38.4]], "symbols": "V Tc V Tc V Tc V Tc V Tc V Tc V Tc V Tc V Tc V Tc V Tc V Tc V Tc V Tc V Tc V Tc V Tc V Tc V Tc V Tc V Tc V Tc V Tc V Tc V Tc V Tc V Tc V Tc V Tc V Tc Ni Ni Ni Zr Zr Ni Ni Ni Ni Ni Ni Zr Zr Ni Ni Ni Ni Ni Ni Zr Zr Ni Ni Ni Ni Ni Ni Zr Zr Ni Ni Ni Ni Ni Ni Zr Zr Ni Ni Ni Ni Ni Ni Zr Zr Ni Ni Ni Ni Ni Ni Zr Zr Ni Ni Ni Ni Ni Ni Zr Zr Ni Ni Ni Ni Ni Ni Zr Zr Ni Ni Ni", "substrate_atoms": 60, "positions_from_the_learned_potential_A": [[-12.01, 2.12, 6.82], [-10.5, 4.24, 6.85], [-12.01, 4.24, 8.85], [-10.51, 2.12, 8.88], [-12.01, 2.12, 10.97], [-10.51, 4.25, 10.97], [-12.01, 4.23, 13.04], [-10.51, 2.11, 13.06], [-12.01, 2.08, 15.14], [-10.51, 4.21, 15.13], [-12.01, 4.2, 17.17], [-10.53, 2.04, 17.24], [-9.0, 2.12, 6.82], [-7.5, 4.24, 6.85], [-9.01, 4.24, 8.85], [-7.51, 2.12, 8.88], [-9.01, 2.12, 10.97], [-7.51, 4.25, 10.97], [-9.0, 4.24, 13.06], [-7.5, 2.13, 13.08], [-9.0, 2.11, 15.16], [-7.51, 0.01, 15.19], [-9.07, 4.23, 17.19], [-7.52, 2.12, 17.34], [-6.0, 2.12, 6.82], [-4.5, 4.24, 6.85], [-6.0, 4.24, 8.85], [-4.5, 2.12, 8.88], [-6.01, 2.12, 10.97], [-4.5, 4.25, 10.97], [-6.0, 0.02, 13.08], [-4.5, 2.15, 13.09], [-6.01, 2.18, 15.21], [-4.5, 0.06, 15.18], [-6.05, 0.15, 17.29], [-4.5, 2.21, 17.23], [-3.0, 2.12, 6.82], [-1.49, 4.24, 6.85], [-3.0, 4.24, 8.85], [-1.5, 2.12, 8.88], [-3.0, 2.12, 10.97], [-1.5, 4.25, 10.97], [-3.01, 0.02, 13.08], [-1.51, 2.13, 13.08], [-3.0, 2.18, 15.21], [-1.5, 0.01, 15.19], [-2.96, 0.16, 17.29], [-1.48, 2.12, 17.34], [-15.01, 2.12, 6.82], [-13.51, 4.24, 6.85], [-15.01, 4.24, 8.85], [-13.51, 2.12, 8.88], [-0.0, 2.12, 10.97], [-13.51, 4.25, 10.97], [-0.01, 4.24, 13.05], [-13.52, 2.1, 13.06], [-0.01, 2.11, 15.16], [-13.52, 4.2, 15.13], [-14.96, 4.22, 17.19], [-13.48, 2.03, 17.24], [-8.32, 1.57, 31.58], [-5.71, 1.57, 31.58], [-9.51, 3.7, 30.94], [-7.01, 3.7, 30.78], [-4.51, 1.57, 29.34], [-7.01, 1.57, 29.12], [-8.2, 3.7, 28.43], [-5.83, 3.7, 28.43], [-5.82, 1.57, 27.01], [-8.21, 1.57, 27.01], [-7.01, 3.7, 26.29], [-9.52, 3.7, 26.15], [-7.01, 1.57, 24.66], [-9.52, 1.57, 24.51], [-5.7, 3.68, 23.82], [-8.34, 3.7, 23.8], [-8.34, 1.58, 22.37], [-5.7, 1.51, 22.39], [-4.51, 3.58, 21.71], [-7.01, 3.66, 21.57], [-4.51, 1.33, 20.03], [-6.98, 1.49, 19.88], [-8.11, 3.75, 19.24], [-5.73, 3.44, 19.3], [-3.31, 1.57, 31.58], [-0.7, 1.57, 31.58], [-4.51, 3.7, 30.94], [-2.01, 3.7, 30.78], [-14.52, 1.57, 29.34], [-2.01, 1.57, 29.12], [-3.2, 3.7, 28.43], [-0.82, 3.7, 28.43], [-0.82, 1.57, 27.01], [-3.2, 1.57, 27.01], [-2.01, 3.7, 26.29], [-4.51, 3.7, 26.15], [-2.01, 1.57, 24.66], [-4.51, 1.57, 24.51], [-0.68, 3.7, 23.8], [-3.32, 3.68, 23.82], [-3.32, 1.52, 22.39], [-0.68, 1.58, 22.37], [-14.51, 3.76, 21.63], [-2.01, 3.66, 21.57], [-14.56, 1.71, 19.94], [-2.04, 1.5, 19.88], [-3.29, 3.44, 19.3], [-0.91, 3.76, 19.23], [-13.32, 1.57, 31.58], [-10.71, 1.57, 31.58], [-14.52, 3.7, 30.94], [-12.02, 3.7, 30.78], [-9.52, 1.57, 29.34], [-12.02, 1.57, 29.12], [-13.21, 3.7, 28.43], [-10.83, 3.7, 28.43], [-10.83, 1.57, 27.01], [-13.21, 1.57, 27.01], [-12.02, 3.7, 26.29], [-14.52, 3.7, 26.15], [-12.02, 1.57, 24.66], [-14.52, 1.57, 24.51], [-10.72, 3.71, 23.76], [-13.32, 3.72, 23.76], [-13.33, 1.63, 22.35], [-10.71, 1.63, 22.35], [-9.52, 3.76, 21.64], [-12.02, 3.77, 21.41], [-9.48, 1.7, 19.95], [-12.02, 1.76, 19.46], [-13.31, 3.9, 19.1], [-10.72, 3.89, 19.11]], "relaxed_positions_A": [[-12.01, 2.12, 6.82], [-10.5, 4.24, 6.85], [-12.01, 4.24, 8.85], [-10.51, 2.12, 8.88], [-12.01, 2.12, 10.97], [-10.51, 4.25, 10.97], [-12.01, 4.24, 13.07], [-10.51, 2.11, 13.09], [-12.01, 2.1, 15.21], [-10.51, 4.22, 15.18], [-12.01, 4.25, 17.2], [-10.55, 2.04, 17.32], [-9.0, 2.12, 6.82], [-7.5, 4.24, 6.85], [-9.01, 4.24, 8.85], [-7.51, 2.12, 8.88], [-9.01, 2.12, 10.97], [-7.51, 4.25, 10.97], [-9.0, 4.24, 13.08], [-7.5, 2.13, 13.1], [-9.0, 2.12, 15.2], [-7.51, 0.0, 15.22], [-9.06, 4.26, 17.24], [-7.51, 2.1, 17.39], [-6.0, 2.12, 6.82], [-4.5, 4.24, 6.85], [-6.0, 4.24, 8.85], [-4.5, 2.12, 8.88], [-6.01, 2.12, 10.97], [-4.5, 4.25, 10.97], [-6.0, 0.01, 13.1], [-4.5, 2.13, 13.09], [-6.01, 2.16, 15.24], [-4.5, 0.04, 15.21], [-6.03, 0.15, 17.33], [-4.5, 2.18, 17.26], [-3.0, 2.12, 6.82], [-1.49, 4.24, 6.85], [-3.0, 4.24, 8.85], [-1.5, 2.12, 8.88], [-3.0, 2.12, 10.97], [-1.5, 4.25, 10.97], [-3.01, 0.01, 13.1], [-1.51, 2.12, 13.1], [-3.0, 2.16, 15.24], [-1.5, 0.0, 15.22], [-2.97, 0.15, 17.33], [-1.5, 2.09, 17.39], [-15.01, 2.12, 6.82], [-13.51, 4.24, 6.85], [-15.01, 4.24, 8.85], [-13.51, 2.12, 8.88], [-0.0, 2.12, 10.97], [-13.51, 4.25, 10.97], [-0.01, 4.24, 13.08], [-13.52, 2.11, 13.09], [-0.01, 2.12, 15.2], [-13.52, 4.21, 15.17], [-14.97, 4.26, 17.24], [-13.47, 2.04, 17.31], [-8.32, 1.59, 31.65], [-5.71, 1.59, 31.65], [-9.51, 3.71, 31.01], [-7.01, 3.71, 30.85], [-4.51, 1.59, 29.41], [-7.01, 1.59, 29.2], [-8.2, 3.71, 28.5], [-5.83, 3.71, 28.5], [-5.82, 1.59, 27.08], [-8.21, 1.59, 27.08], [-7.01, 3.71, 26.37], [-9.52, 3.71, 26.22], [-7.01, 1.59, 24.73], [-9.52, 1.59, 24.58], [-5.7, 3.69, 23.89], [-8.35, 3.71, 23.85], [-8.35, 1.59, 22.44], [-5.7, 1.52, 22.46], [-4.51, 3.59, 21.79], [-7.01, 3.67, 21.62], [-4.51, 1.32, 20.09], [-6.98, 1.51, 19.96], [-8.1, 3.78, 19.26], [-5.73, 3.44, 19.33], [-3.31, 1.59, 31.65], [-0.7, 1.59, 31.65], [-4.51, 3.71, 31.01], [-2.01, 3.71, 30.85], [-14.52, 1.59, 29.41], [-2.01, 1.59, 29.2], [-3.2, 3.71, 28.5], [-0.82, 3.71, 28.5], [-0.82, 1.59, 27.08], [-3.2, 1.59, 27.08], [-2.01, 3.71, 26.37], [-4.51, 3.71, 26.22], [-2.01, 1.59, 24.73], [-4.51, 1.59, 24.58], [-0.68, 3.71, 23.85], [-3.32, 3.69, 23.89], [-3.32, 1.53, 22.46], [-0.67, 1.59, 22.44], [-14.51, 3.78, 21.68], [-2.01, 3.67, 21.62], [-14.57, 1.72, 20.0], [-2.05, 1.52, 19.96], [-3.3, 3.45, 19.33], [-0.93, 3.79, 19.25], [-13.32, 1.59, 31.65], [-10.71, 1.59, 31.65], [-14.52, 3.71, 31.01], [-12.02, 3.71, 30.85], [-9.52, 1.59, 29.41], [-12.02, 1.59, 29.2], [-13.21, 3.71, 28.5], [-10.83, 3.71, 28.5], [-10.83, 1.59, 27.08], [-13.21, 1.59, 27.08], [-12.02, 3.71, 26.37], [-14.52, 3.71, 26.22], [-12.02, 1.59, 24.73], [-14.52, 1.59, 24.58], [-10.72, 3.74, 23.81], [-13.32, 3.74, 23.81], [-13.33, 1.66, 22.41], [-10.71, 1.66, 22.41], [-9.52, 3.78, 21.68], [-12.02, 3.82, 21.46], [-9.47, 1.72, 20.0], [-12.02, 1.78, 19.6], [-13.3, 3.92, 19.14], [-10.73, 3.92, 19.15]], "largest_force_eV_per_A": 0.019}, "run_times": ["structure search with the learned potential PET-MAD and D3 (132 atoms): 201 s on 16 vCPUs (AMD EPYC).", "r²SCAN+rVV10 relaxation of a slab in our DFT code, 5 runs (60 to 132 atoms): 43 to 2,025 s each on 16 vCPUs (AMD EPYC, Intel Xeon).", "r²SCAN+rVV10 single point of a slab in our DFT code, 5 runs (60 to 132 atoms): 27 to 354 s each on 16 vCPUs (AMD EPYC, Intel Xeon)."]}